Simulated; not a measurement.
{"formula": "C15H13ClN4O4", "space_group": "P-1", "property": "refractive index and optical absorption", "method": {"name": "r²SCAN+rVV10 by independent particles, moved to HSE06's gap, without excitons, local fields, phonons or spin–orbit coupling", "program": "dft", "known_error": "In our tests on three crystals of molecules or rare-gas atoms the refractive index was 6 to 9% too high, partly because their relaxed cells are denser than the measured ones."}, "notes": ["Local fields, which are strong in a molecule or a molecular ion, would lower the index most along its bonds, and can halve the birefringence, though they hardly changed a carbonate's.", "The onsets rest on HSE06's gap, which is too narrow in such crystals, and leave out excitons, which lower a real edge and so take back much of that error, or reverse it. In our two tests, that gap lay 0.3 and 0.4 eV above the measured edge of absorption.", "Coordinates of k are in the reciprocal axes of the conventional cell.", "The remaining notes are on the crystal's structure and ground state.", "In a crystal of molecules, the gap in r²SCAN+rVV10 was typically 35 to 45% narrower than by G₀W₀ in our tests."], "structure": {"cell": {"a": 8.569, "b": 9.212, "c": 10.414, "alpha": 70.7, "beta": 71.98, "gamma": 85.5}, "sites": [["C", "2i", 0.004, 0.4677, 0.1778], ["C", "2i", 0.0488, 0.6209, 0.1422], ["C", "2i", 0.0622, 0.3565, 0.2781], ["C", "2i", 0.1501, 0.6556, 0.2109], ["C", "2i", 0.1615, 0.4032, 0.3416], ["C", "2i", 0.2074, 0.8127, 0.1763], ["C", "2i", 0.253, 0.7945, 0.4088], ["C", "2i", 0.2939, 0.0544, 0.0512], ["C", "2i", 0.3227, 0.0162, 0.1836], ["C", "2i", 0.3403, 0.198, 0.9487], ["C", "2i", 0.4002, 0.1172, 0.2196], ["C", "2i", 0.4084, 0.6497, 0.5714], ["C", "2i", 0.4202, 0.2984, 0.9834], ["C", "2i", 0.4183, 0.7281, 0.4236], ["C", "2i", 0.4507, 0.2585, 0.1155], ["H", "2i", 0.0039, 0.7108, 0.0657], ["H", "2i", 0.0319, 0.2357, 0.3073], ["H", "2i", 0.0776, 0.5647, 0.8701], ["H", "2i", 0.1585, 0.7045, 0.4551], ["H", "2i", 0.2084, 0.3195, 0.4213], ["H", "2i", 0.195, 0.9113, 0.9668], ["H", "2i", 0.2162, 0.8831, 0.4594], ["H", "2i", 0.3155, 0.2292, 0.8474], ["H", "2i", 0.4228, 0.0874, 0.3218], ["H", "2i", 0.4594, 0.4103, 0.9048], ["H", "2i", 0.4544, 0.6448, 0.3661], ["H", "2i", 0.5149, 0.3391, 0.1384], ["H", "2i", 0.5133, 0.8188, 0.3802], ["O", "2i", 0.0531, 0.0178, 0.6206], ["O", "2i", 0.1404, 0.8812, 0.8219], ["O", "2i", 0.1787, 0.152, 0.7232], ["O", "2i", 0.3365, 0.9925, 0.5957], ["N", "2i", 0.2054, 0.5492, 0.3095], ["N", "2i", 0.2211, 0.9253, 0.052], ["N", "2i", 0.2651, 0.8664, 0.2588], ["N", "2i", 0.3996, 0.5838, 0.689], ["Cl", "2i", 0.1776, 0.0117, 0.6892]], "relaxed_in": "r²SCAN+rVV10", "starting_structure": "a measured one from the Crystallography Open Database"}, "values": {"refractive_index_at_long_wavelengths": 1.79, "electronic_permittivity": 3.2, "refractive_index_at_589_nm": 1.86, "refractive_index_at_589_nm_by_polarisation": {"at 42° from a": 1.54, "at 22° from c": 1.88, "at 24° from b": 2.1}, "birefringence_at_long_wavelengths": 0.456, "birefringence_at_589_nm": 0.565, "abbe_number": 14, "onset_of_direct_absorption_at_1_per_μm_eV": 3.71, "onset_above_band_gap_eV": 0.08, "onset_of_direct_absorption_at_10_per_μm_eV": 3.86, "direct_absorption_at_589_nm_per_μm": 0, "efficiency_of_an_ideal_solar_cell_0.5_μm_thick_by_direct_absorption_percent": 0.5}, "ground_state": {"method": "r²SCAN+rVV10", "program": "dft", "energy_above_hull_meV_per_atom": 461, "magnetic_order": "none"}, "notes_on_the_results": {"notes": ["Every transition is moved up by 0.66 eV, which makes the least direct gap 3.70 eV, as in HSE06. The band gap in HSE06 is 3.64 eV, and without phonons nothing is absorbed between the two.", "The transition across r²SCAN+rVV10's least direct gap, at the zone-boundary point k = (0, 0, 0.5), is forbidden or nearly so: its Kane energy 2|p|²/m is under 0.01 eV. The first transition at that point whose mean Kane energy is 1 eV or more lies 0.26 eV higher.", "Some polarisation reaches 1 per μm at 3.70 eV, and at 4.14 eV all of them do, a spread of 0.44 eV. The first polarisation lies at 20° from b and the last at 32° from a, 87° apart.", "Up to 11 eV, the mean ε₂, smoothed by 0.1 eV, has peaks of 6.5 at 4.0 eV, 1.5 at 5.3 eV, 3.7 at 6.3 eV and 2.5 at 9.0 eV.", "The remaining notes are on the crystal's structure and ground state.", "Its volume ends 7% smaller than in the measured structure from which it began. The calculation leaves out thermal and zero-point expansion."]}, "run_times": {"this_property": ["HSE06 single point with band energies (74 atoms, 12 k-points, bands at 4 k-points): 53 s on 32 vCPUs (Intel Xeon).", "r²SCAN+rVV10 single point with independent-particle optics (74 atoms, 36 k-points, 302 bands, k·p interpolation between the k-points): 2.0 min on 16 vCPUs (Intel Xeon).", "r²SCAN+rVV10 single point with independent-particle optics (74 atoms, 36 k-points, 1 k-point for the optics, 104 empty bands): 61 s on 16 vCPUs (Intel Xeon).", "Together these used 77 vCPU-minutes."]}}